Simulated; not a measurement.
{"material": "Sc₃CoC₄ on O-terminated diamond(110)", "family": "contacts to diamond", "design": {"semiconductor": "diamond", "face": "(110)", "contact": "Sc3CoC4", "termination": "O"}, "name": "Sc₃CoC₄ on O-terminated diamond(110)", "semiconductor": "diamond", "semiconductor_face": "(110)", "contact": "Sc3CoC4", "contact_structure": "relaxed from COD 4109719", "contact_space_group": "Immm", "spin": "none, so any magnetic order is left out", "terminating_element": "O", "segregated_element": null, "method": "Periodic cells of alternating semiconductor and contact, each with two interfaces and its own orientation of the contact, which takes the strain. The learned potential PET-MAD chose each cell's endings and arrangement. Our DFT code then relaxed all but the semiconductor's middle in r²SCAN (PAW, 480 eV). A barrier joins r²SCAN's Fermi level to the bulk's HSE06 band edges through the electrostatic potential in that middle, with spin–orbit coupling in the valence edge. It and the interface energy are means of the cell's two interfaces. The interface energy is against the bulk semiconductor and the strained contact, whose strain energy is the learned potential's, at the chemical potentials given, which are in the middle of any range that is left free, and against the pure element for any added atoms. That with no reservoir has each cell at the potentials that favour it least, of those that the two crystals allow. A relaxation has settled once its forces are under 0.12 eV/Å and the next step promises under 0.03 eV, or once they are under 0.35 eV/Å and two steps have gained under 0.03 eV.", "check_against_measurements": {"summary": "This method failed its comparison with measurements on such contacts. Against published hole barriers of 38 contacts on bare or terminated diamond, it was 0.62 eV off (root mean square), and 0.31 eV too high on average. The difference between two contacts or terminations was 0.66 eV off, which ties with the 0.67 eV of predicting none. Compounds and interface energies are unchecked. That comparison came before terminated faces were made to keep their order, and a rerun of most of those cases was no better. The calculated gap is 5.30 eV, against a measured 5.47 (as quoted by Baumann and Nemanich, Journal of Applied Physics 83, 2072, 1998). So these values are this method's, and aren't known to be a real contact's.", "properties": {}}, "notes": ["with one cell, the barrier is that of the arrangement found, and another search could give a different one", "the interface energy includes the added atoms' binding, against their own gas or crystal, so it can be negative", "every interface is clean and at 0 K; the search lets the outer 3 to 4 Å of each crystal mix, which for a reactive metal can take up most or all of the contact, as that may be only 11 Å thick", "the search is short and can miss the lowest arrangement, and the barriers have no image lowering or band bending", "the k-mesh is shifted to leave out the zone's centre, so states at a band's very edge aren't sampled; a negative barrier means that the Fermi level lies in the band, and its size is rough", "VASP supplied the band edges' small steps from the k-mesh to the true extrema, and the spin–orbit shift", "each face has one terminating atom for each of its outer atoms, and the search favoured arrangements that keep that layer on it under the contact"], "electron_barrier_eV": 3.36, "hole_barrier_eV": 1.94, "hse06_band_gap_eV": 5.3, "interface_energy_J_per_m2": -2.82, "interface_energy_with_no_reservoir_J_per_m2": -2.22, "values_are": "means over the cells", "cells_without_a_result": 0, "barrier_standard_error_eV": 0.52, "barrier_standard_error_is": "from the 0.52 eV by which such a contact's cells usually scatter", "chemical_potentials_against_the_elements_eV": {"C": 0.0, "Sc": -0.81, "Co": -2.44}, "cells": [{"contact_face": "(101)", "contact_strains_percent": [1.0, -0.5], "area_angstrom2": 53.8, "formula": "C204Co6O24Sc23", "electron_barrier_eV": 3.36, "hole_barrier_eV": 1.94, "interface_energy_J_per_m2": -2.82, "rough_electron_barriers_at_the_semiconductors_upper_and_lower_faces_from_the_field_in_its_middle_eV": [2.96, 3.75], "k_mesh": [6, 2, 1], "largest_force_eV_per_angstrom": 0.285, "relaxation_settled": true, "thickest_mixed_layer_angstrom": 0.0, "contact_atoms": 53, "contact_atoms_over_3.6_angstrom_from_the_semiconductors": 42, "structure_from_the_learned_potential": {"lattice_angstrom": [[2.518, 3.561, 0.0], [-10.071, 7.121, 0.0], [-0.848, -2.077, 32.955]], "species": ["Sc", "Sc", "C", "C", "C", "C", "Co", "Co", "C", "C", "C", "C", "Sc", "Sc", "Sc", "Sc", "Sc", "O", "O", "O", "O", "O", "O", "O", "O", "O", "O", "O", "O", "C", "C", "C", "C", "C", "C", "C", "C", "C", "C", "C", "C", "C", "C", "C", "C", "C", "C", "C", "C", "C", "C", "C", "C", "C", "C", "C", "C", "C", "C", "C", "C", "C", "C", "C", "C", "C", "C", "C", "C", "C", "C", "C", "C", "C", "C", "C", "C", "C", "C", "C", "C", "C", "C", "C", "C", "C", "C", "C", "C", "C", "C", "C", "C", "C", "C", "C", "C", "C", "C", "C", "C", "C", "C", "C", "C", "C", "C", "C", "C", "C", "C", "C", "C", "C", "C", "C", "C", "C", "C", "C", "C", "C", "C", "C", "C", "C", "C", "C", "C", "C", "C", "C", "C", "C", "C", "C", "C", "C", "C", "C", "C", "C", "C", "C", "C", "C", "C", "C", "C", "C", "C", "C", "C", "C", "C", "C", "C", "C", "C", "C", "C", "C", "C", "C", "C", "C", "C", "C", "C", "C", "C", "C", "C", "C", "C", "C", "C", "C", "C", "C", "C", "C", "C", "C", "C", "C", "C", "C", "C", "C", "C", "C", "C", "C", "C", "C", "C", "C", "C", "C", "C", "C", "C", "C", "C", "C", "C", "C", "C", "O", "O", "O", "O", "O", "O", "O", "O", "O", "O", "O", "O", "Sc", "Sc", "Sc", "Sc", "Sc", "Sc", "C", "C", "C", "C", "Co", "Co", "C", "C", "C", "C", "Sc", "Sc", "Sc", "Sc", "Sc", "Sc", "C", "C", "C", "C", "Co", "Co", "C", "C", "C", "C", "Sc", "Sc", "Sc", "Sc"], "cartesian_positions_angstrom": [[-1.433, 4.86, -13.636], [-7.74, 6.573, -13.584], [-9.096, 8.421, -12.997], [-9.921, 7.321, -13.008], [-3.598, 5.469, -12.876], [-2.793, 6.66, -12.846], [0.755, 3.318, -12.702], [-5.635, 5.083, -12.648], [-5.191, 8.148, -12.356], [-2.094, 1.831, -12.34], [-1.25, 2.947, -12.327], [-5.801, 6.973, -12.341], [-3.454, 3.682, -11.387], [-7.032, 8.524, -10.613], [-0.09, 1.357, -10.727], [-4.188, 6.591, -10.638], [-0.569, 4.267, -10.616], [-4.015, 4.691, -9.743], [-2.259, 3.423, -9.706], [-7.538, 10.373, -9.691], [-6.36, 4.583, -9.555], [-8.663, 8.559, -9.442], [-7.301, 6.803, -9.588], [-1.58, 1.39, -9.41], [-0.064, 2.969, -9.302], [-6.073, 8.729, -9.069], [-2.496, 6.209, -9.159], [-1.288, 5.486, -9.1], [-5.198, 6.358, -9.063], [-3.831, 4.422, -8.318], [-2.496, 3.679, -8.318], [0.006, 0.032, -8.306], [-8.769, 7.976, -8.223], [-3.786, 7.907, -8.197], [-7.49, 7.126, -8.23], [1.216, 4.429, -8.179], [-0.028, 3.566, -8.11], [-2.5, 7.104, -8.058], [-6.262, 8.0, -7.996], [-1.298, 4.519, -8.021], [-5.053, 7.089, -7.995], [-8.804, 8.906, -6.965], [-7.552, 9.782, -6.985], [-3.788, 5.357, -6.943], [-2.509, 2.675, -6.966], [-1.264, 1.788, -6.944], [-6.293, 5.326, -6.928], [-7.537, 6.211, -6.95], [-0.014, 2.658, -6.908], [-6.292, 8.916, -6.85], [-2.518, 6.234, -6.848], [-5.042, 6.202, -6.828], [-1.259, 5.368, -6.834], [-0.007, 0.011, -5.706], [-8.81, 8.007, -5.699], [-3.774, 4.445, -5.682], [-2.51, 3.574, -5.688], [-7.544, 7.127, -5.677], [-1.269, 0.888, -5.678], [-3.785, 7.997, -5.65], [0.001, 3.553, -5.647], [-5.042, 3.563, -5.628], [-6.298, 8.024, -5.619], [-5.041, 7.114, -5.615], [-1.248, 4.458, -5.621], [-7.561, 9.793, -4.422], [1.258, 1.774, -4.423], [-7.556, 6.232, -4.411], [-2.51, 2.667, -4.418], [0.002, 2.662, -4.401], [-3.779, 5.341, -4.408], [-6.298, 5.343, -4.404], [-1.257, 1.775, -4.412], [-2.522, 6.23, -4.391], [-6.301, 8.91, -4.388], [-5.039, 6.229, -4.388], [-1.254, 5.345, -4.385], [-7.553, 7.121, -3.147], [-6.294, 8.011, -3.147], [-2.518, 7.121, -3.147], [-3.777, 4.451, -3.147], [-5.036, 7.121, -3.147], [-3.777, 8.011, -3.147], [-2.518, 3.561, -3.147], [-1.259, 4.451, -3.147], [-7.553, 10.682, -3.147], [-8.812, 8.011, -3.147], [0.0, 3.561, -3.147], [-1.259, 0.89, -3.147], [-6.294, 8.902, -1.888], [-7.553, 6.231, -1.888], [-3.777, 5.341, -1.888], [-2.518, 6.231, -1.888], [-6.294, 5.341, -1.888], [-5.036, 6.231, -1.888], [-1.259, 5.341, -1.888], [-2.518, 2.67, -1.888], [-8.812, 8.902, -1.888], [-7.553, 9.792, -1.888], [-1.259, 1.78, -1.888], [0.0, 2.67, -1.888], [-7.553, 7.121, -0.629], [-6.294, 8.011, -0.629], [-2.518, 7.121, -0.629], [-3.777, 4.451, -0.629], [-5.036, 7.121, -0.629], [-3.777, 8.011, -0.629], [-2.518, 3.561, -0.629], [-1.259, 4.451, -0.629], [-7.553, 10.682, -0.629], [-8.812, 8.011, -0.629], [0.0, 3.561, -0.629], [1.259, 4.451, -0.629], [-6.294, 8.902, 0.629], [-7.553, 6.231, 0.629], [-3.777, 5.341, 0.629], [-2.518, 6.231, 0.629], [-6.294, 5.341, 0.629], [-5.036, 6.231, 0.629], [-1.259, 5.341, 0.629], [-2.518, 2.67, 0.629], [-8.812, 8.902, 0.629], [-7.553, 9.792, 0.629], [-1.259, 1.78, 0.629], [0.0, 2.67, 0.629], [-7.553, 7.121, 1.888], [-6.294, 8.011, 1.888], [-2.518, 7.121, 1.888], [-3.777, 4.451, 1.888], [-5.036, 7.121, 1.888], [-3.777, 8.011, 1.888], [-2.518, 3.561, 1.888], [-1.259, 4.451, 1.888], [-7.553, 10.682, 1.888], [-8.812, 8.011, 1.888], [0.0, 3.561, 1.888], [1.259, 4.451, 1.888], [-6.294, 8.902, 3.147], [-7.553, 6.231, 3.147], [-3.777, 5.341, 3.147], [-2.518, 6.231, 3.147], [-6.294, 5.341, 3.147], [-5.036, 6.231, 3.147], [-1.259, 5.341, 3.147], [-2.518, 2.67, 3.147], [-8.812, 8.902, 3.147], [-7.553, 9.792, 3.147], [-1.259, 1.78, 3.147], [0.0, 2.67, 3.147], [-5.043, 7.119, 4.395], [-5.047, 3.571, 4.406], [-3.77, 4.45, 4.409], [-3.79, 8.02, 4.396], [-8.8, 8.01, 4.412], [1.263, 4.44, 4.395], [-2.501, 3.564, 4.402], [0.005, 3.546, 4.408], [0.013, -0.005, 4.416], [-1.243, 4.459, 4.394], [-7.554, 7.114, 4.406], [-6.297, 8.002, 4.411], [-2.513, 6.25, 5.67], [-5.047, 6.239, 5.637], [-6.295, 5.338, 5.648], [-2.523, 2.68, 5.648], [-3.78, 5.36, 5.677], [-1.261, 1.777, 5.641], [-8.815, 8.895, 5.679], [-1.265, 5.345, 5.652], [-0.001, 2.666, 5.668], [-7.567, 6.217, 5.662], [-7.551, 9.78, 5.69], [-6.306, 8.883, 5.684], [-5.029, 3.589, 6.942], [-3.789, 7.995, 6.884], [-5.048, 7.121, 6.893], [-2.528, 3.578, 6.894], [1.245, 4.44, 6.884], [-8.824, 7.996, 6.951], [-3.77, 4.487, 6.949], [-1.269, 4.468, 6.902], [-0.017, 3.562, 6.911], [-7.583, 7.082, 6.93], [-7.566, 10.672, 6.953], [-6.333, 7.984, 6.958], [-2.472, 6.273, 8.233], [-6.284, 5.326, 8.078], [-5.046, 6.228, 8.091], [-2.515, 2.666, 8.113], [-1.28, 1.788, 8.107], [-8.837, 8.903, 8.232], [-1.252, 5.361, 8.164], [-3.725, 5.406, 8.25], [-7.598, 6.161, 8.172], [-0.019, 2.647, 8.158], [-7.594, 9.778, 8.266], [-6.352, 8.857, 8.27], [-4.852, 3.662, 9.517], [-1.347, 0.91, 9.291], [-2.41, 3.558, 9.304], [-8.833, 7.985, 9.466], [-5.925, 4.673, 9.376], [-5.374, 6.897, 9.374], [-7.695, 7.02, 9.411], [-0.014, 3.558, 9.38], [-3.612, 4.444, 9.511], [-0.068, 0.099, 9.543], [-6.469, 7.832, 9.573], [-1.227, 4.448, 9.361], [-4.39, 7.569, 10.013], [-5.617, 5.77, 10.217], [-2.461, 6.887, 10.85], [-8.578, 8.437, 10.748], [-2.246, 2.909, 10.581], [-1.649, 1.636, 10.525], [-7.908, 6.192, 10.45], [0.059, 3.074, 10.65], [-7.692, 10.406, 10.864], [-3.563, 4.923, 10.807], [-6.308, 7.866, 11.153], [-1.336, 5.009, 10.564], [-4.167, 6.574, 11.785], [-0.108, 1.446, 11.846], [-7.007, 6.075, 12.136], [-0.587, 4.272, 12.164], [-7.429, 9.103, 12.445], [-3.777, 3.75, 12.528], [-5.958, 4.356, 13.429], [-5.08, 5.484, 13.481], [0.576, 2.683, 13.552], [-1.213, 0.329, 13.524], [-5.402, 7.582, 13.9], [-1.621, 2.312, 13.845], [-8.248, 6.042, 14.103], [-7.382, 7.239, 14.112], [-3.625, 1.929, 14.125], [-1.94, 4.285, 14.095], [-9.489, 7.883, 14.834], [-3.256, 6.073, 14.818], [-0.009, 3.837, 15.46], [-6.316, 5.573, 15.451], [-3.028, 3.275, 16.017], [-6.79, 8.602, 16.019], [-5.182, 3.872, 16.645], [-8.939, 9.252, 16.653], [-10.612, 6.882, 16.655], [-4.332, 5.083, 16.643], [-4.678, 7.086, 17.051], [-0.877, 1.784, 17.048], [-2.896, 1.431, 17.477], [-6.662, 6.719, 17.51], [-7.514, 5.522, 17.496], [-1.227, 3.791, 17.478], [-2.537, 5.602, 18.129], [-8.812, 7.36, 18.114], [0.745, 3.315, 18.622], [-5.5, 5.001, 18.618]]}, "structure_relaxed_in_r2scan": {"lattice_angstrom": [[2.518, 3.561, 0.0], [-10.071, 7.121, 0.0], [-0.795, -2.129, 33.067]], "species": ["Sc", "Sc", "C", "C", "C", "C", "Co", "Co", "C", "C", "C", "C", "Sc", "Sc", "Sc", "Sc", "Sc", "O", "O", "O", "O", "O", "O", "O", "O", "O", "O", "O", "O", "C", "C", "C", "C", "C", "C", "C", "C", "C", "C", "C", "C", "C", "C", "C", "C", "C", "C", "C", "C", "C", "C", "C", "C", "C", "C", "C", "C", "C", "C", "C", "C", "C", "C", "C", "C", "C", "C", "C", "C", "C", "C", "C", "C", "C", "C", "C", "C", "C", "C", "C", "C", "C", "C", "C", "C", "C", "C", "C", "C", "C", "C", "C", "C", "C", "C", "C", "C", "C", "C", "C", "C", "C", "C", "C", "C", "C", "C", "C", "C", "C", "C", "C", "C", "C", "C", "C", "C", "C", "C", "C", "C", "C", "C", "C", "C", "C", "C", "C", "C", "C", "C", "C", "C", "C", "C", "C", "C", "C", "C", "C", "C", "C", "C", "C", "C", "C", "C", "C", "C", "C", "C", "C", "C", "C", "C", "C", "C", "C", "C", "C", "C", "C", "C", "C", "C", "C", "C", "C", "C", "C", "C", "C", "C", "C", "C", "C", "C", "C", "C", "C", "C", "C", "C", "C", "C", "C", "C", "C", "C", "C", "C", "C", "C", "C", "C", "C", "C", "C", "C", "C", "C", "C", "C", "C", "C", "C", "C", "C", "C", "O", "O", "O", "O", "O", "O", "O", "O", "O", "O", "O", "O", "Sc", "Sc", "Sc", "Sc", "Sc", "Sc", "C", "C", "C", "C", "Co", "Co", "C", "C", "C", "C", "Sc", "Sc", "Sc", "Sc", "Sc", "Sc", "C", "C", "C", "C", "Co", "Co", "C", "C", "C", "C", "Sc", "Sc", "Sc", "Sc"], "cartesian_positions_angstrom": [[-1.477, 4.849, -13.62], [-7.783, 6.585, -13.575], [-9.111, 8.432, -12.984], [-9.937, 7.3, -12.987], [-3.664, 5.473, -12.874], [-2.843, 6.658, -12.832], [0.74, 3.296, -12.644], [-5.708, 5.078, -12.579], [-5.085, 8.156, -12.345], [-2.108, 1.786, -12.308], [-1.292, 2.927, -12.324], [-5.882, 7.077, -12.343], [-3.48, 3.666, -11.403], [-7.079, 8.549, -10.67], [-0.131, 1.305, -10.771], [-4.237, 6.597, -10.691], [-0.579, 4.219, -10.594], [-4.034, 4.734, -9.744], [-2.27, 3.446, -9.717], [-7.576, 10.35, -9.671], [-6.408, 4.596, -9.565], [-8.666, 8.487, -9.499], [-7.248, 6.795, -9.552], [-1.588, 1.385, -9.409], [-0.04, 2.934, -9.278], [-6.101, 8.756, -9.081], [-2.511, 6.24, -9.2], [-1.249, 5.467, -9.093], [-5.232, 6.359, -9.055], [-3.833, 4.432, -8.326], [-2.496, 3.681, -8.328], [0.007, 0.018, -8.306], [-8.768, 7.968, -8.249], [-3.786, 7.914, -8.217], [-7.477, 7.124, -8.226], [1.218, 4.424, -8.182], [-0.025, 3.564, -8.11], [-2.502, 7.1, -8.092], [-6.267, 8.038, -8.02], [-1.303, 4.525, -8.034], [-5.042, 7.082, -8.004], [-8.806, 8.906, -6.989], [-7.551, 9.781, -6.992], [-3.79, 5.355, -6.959], [-2.512, 2.686, -6.977], [-1.272, 1.79, -6.955], [-6.292, 5.328, -6.944], [-7.532, 6.21, -6.957], [-0.018, 2.656, -6.918], [-6.283, 8.921, -6.858], [-2.523, 6.234, -6.869], [-5.046, 6.205, -6.836], [-1.261, 5.374, -6.844], [-0.003, 0.009, -5.714], [-8.808, 8.012, -5.709], [-3.776, 4.444, -5.692], [-2.513, 3.572, -5.689], [-7.546, 7.126, -5.687], [-1.263, 0.891, -5.684], [-3.783, 8.002, -5.664], [-0.0, 3.556, -5.66], [-5.042, 3.563, -5.642], [-6.296, 8.021, -5.63], [-5.038, 7.112, -5.617], [-1.253, 4.458, -5.634], [-7.556, 9.794, -4.425], [1.26, 1.776, -4.424], [-7.556, 6.235, -4.413], [-2.515, 2.669, -4.416], [0.004, 2.669, -4.409], [-3.776, 5.34, -4.411], [-6.298, 5.343, -4.406], [-1.257, 1.779, -4.414], [-2.518, 6.232, -4.394], [-6.296, 8.904, -4.394], [-5.036, 6.229, -4.386], [-1.258, 5.341, -4.391], [-7.553, 7.121, -3.147], [-6.294, 8.011, -3.147], [-2.518, 7.121, -3.147], [-3.777, 4.451, -3.147], [-5.036, 7.121, -3.147], [-3.777, 8.011, -3.147], [-2.518, 3.561, -3.147], [-1.259, 4.451, -3.147], [-7.553, 10.682, -3.147], [-8.812, 8.011, -3.147], [0.0, 3.561, -3.147], [-1.259, 0.89, -3.147], [-6.294, 8.902, -1.888], [-7.553, 6.231, -1.888], [-3.777, 5.341, -1.888], [-2.518, 6.231, -1.888], [-6.294, 5.341, -1.888], [-5.036, 6.231, -1.888], [-1.259, 5.341, -1.888], [-2.518, 2.67, -1.888], [-8.812, 8.902, -1.888], [-7.553, 9.792, -1.888], [-1.259, 1.78, -1.888], [0.0, 2.67, -1.888], [-7.553, 7.121, -0.629], [-6.294, 8.011, -0.629], [-2.518, 7.121, -0.629], [-3.777, 4.451, -0.629], [-5.036, 7.121, -0.629], [-3.777, 8.011, -0.629], [-2.518, 3.561, -0.629], [-1.259, 4.451, -0.629], [-7.553, 10.682, -0.629], [-8.812, 8.011, -0.629], [0.0, 3.561, -0.629], [1.259, 4.451, -0.629], [-6.294, 8.902, 0.629], [-7.553, 6.231, 0.629], [-3.777, 5.341, 0.629], [-2.518, 6.231, 0.629], [-6.294, 5.341, 0.629], [-5.036, 6.231, 0.629], [-1.259, 5.341, 0.629], [-2.518, 2.67, 0.629], [-8.812, 8.902, 0.629], [-7.553, 9.792, 0.629], [-1.259, 1.78, 0.629], [0.0, 2.67, 0.629], [-7.553, 7.121, 1.888], [-6.294, 8.011, 1.888], [-2.518, 7.121, 1.888], [-3.777, 4.451, 1.888], [-5.036, 7.121, 1.888], [-3.777, 8.011, 1.888], [-2.518, 3.561, 1.888], [-1.259, 4.451, 1.888], [-7.553, 10.682, 1.888], [-8.812, 8.011, 1.888], [0.0, 3.561, 1.888], [1.259, 4.451, 1.888], [-6.294, 8.902, 3.147], [-7.553, 6.231, 3.147], [-3.777, 5.341, 3.147], [-2.518, 6.231, 3.147], [-6.294, 5.341, 3.147], [-5.036, 6.231, 3.147], [-1.259, 5.341, 3.147], [-2.518, 2.67, 3.147], [-8.812, 8.902, 3.147], [-7.553, 9.792, 3.147], [-1.259, 1.78, 3.147], [0.0, 2.67, 3.147], [-5.037, 7.118, 4.402], [-5.029, 3.565, 4.413], [-3.771, 4.457, 4.415], [-3.775, 8.011, 4.403], [-8.817, 8.007, 4.414], [1.262, 4.451, 4.402], [-2.516, 3.565, 4.401], [0.006, 3.56, 4.404], [-0.003, -0.006, 4.419], [-1.255, 4.451, 4.4], [-7.562, 7.113, 4.405], [-6.303, 8.005, 4.399], [-2.504, 6.242, 5.684], [-5.033, 6.232, 5.656], [-6.297, 5.34, 5.655], [-2.517, 2.679, 5.654], [-3.767, 5.353, 5.685], [-1.257, 1.779, 5.658], [-8.817, 8.892, 5.685], [-1.253, 5.345, 5.655], [0.0, 2.667, 5.663], [-7.571, 6.215, 5.653], [-7.561, 9.779, 5.684], [-6.311, 8.884, 5.662], [-5.015, 3.582, 6.963], [-3.768, 8.004, 6.908], [-5.038, 7.126, 6.902], [-2.51, 3.576, 6.911], [1.256, 4.444, 6.911], [-8.823, 7.993, 6.961], [-3.754, 4.473, 6.96], [-1.256, 4.462, 6.904], [0.0, 3.56, 6.911], [-7.586, 7.079, 6.912], [-7.565, 10.672, 6.96], [-6.332, 7.981, 6.904], [-2.48, 6.274, 8.258], [-6.287, 5.338, 8.12], [-5.024, 6.243, 8.126], [-2.51, 2.669, 8.144], [-1.259, 1.801, 8.134], [-8.822, 8.909, 8.249], [-1.248, 5.37, 8.147], [-3.72, 5.391, 8.263], [-7.61, 6.16, 8.156], [0.002, 2.659, 8.171], [-7.586, 9.789, 8.262], [-6.371, 8.839, 8.2], [-4.88, 3.68, 9.56], [-1.336, 0.923, 9.326], [-2.426, 3.566, 9.341], [-8.825, 7.991, 9.517], [-5.966, 4.698, 9.437], [-5.402, 6.953, 9.4], [-7.721, 7.013, 9.417], [-0.0, 3.581, 9.363], [-3.62, 4.449, 9.556], [-0.06, 0.104, 9.577], [-6.506, 7.841, 9.288], [-1.237, 4.451, 9.333], [-4.448, 7.63, 10.084], [-5.635, 5.823, 10.252], [-2.516, 6.941, 10.916], [-8.499, 8.397, 10.824], [-2.246, 2.954, 10.625], [-1.651, 1.634, 10.567], [-7.873, 6.196, 10.477], [0.055, 3.069, 10.629], [-7.672, 10.408, 10.895], [-3.533, 4.925, 10.856], [-5.918, 7.79, 12.063], [-1.342, 5.059, 10.508], [-4.211, 6.56, 11.83], [-0.108, 1.451, 11.844], [-7.094, 6.024, 12.282], [-0.66, 4.282, 12.165], [-7.471, 9.13, 12.558], [-3.838, 3.743, 12.634], [-5.966, 4.332, 13.542], [-5.116, 5.467, 13.574], [0.489, 2.697, 13.565], [-1.271, 0.332, 13.524], [-5.465, 7.543, 13.924], [-1.626, 2.296, 13.847], [-8.3, 6.042, 14.252], [-7.436, 7.206, 14.319], [-3.634, 1.919, 14.163], [-1.962, 4.263, 14.139], [-9.55, 7.882, 14.911], [-3.276, 6.043, 14.909], [-0.032, 3.817, 15.518], [-6.338, 5.518, 15.56], [-3.033, 3.235, 16.105], [-6.808, 8.566, 16.144], [-5.196, 3.834, 16.755], [-8.971, 9.232, 16.753], [-10.643, 6.861, 16.75], [-4.345, 5.04, 16.759], [-4.68, 7.036, 17.15], [-0.897, 1.75, 17.137], [-2.89, 1.377, 17.571], [-6.661, 6.68, 17.591], [-7.517, 5.486, 17.588], [-1.214, 3.742, 17.572], [-2.547, 5.558, 18.234], [-8.813, 7.323, 18.224], [0.756, 3.252, 18.741], [-5.542, 4.97, 18.726]]}}], "notes_on_the_results": {"notes": ["the search could add or remove atoms at the chemical potentials given, as if from a reservoir, and the interface energy includes what that gained; had the two crystals been their only source, with pure elements left over, the same cells would give −2.22 J/m², or less if those elements reacted in turn"]}, "run_times": ["structure search with the learned potential PET-MAD (257 atoms): 1,824 s on 16 vCPUs (AMD EPYC).", "r²SCAN relaxation in our DFT code (257 atoms): 1,381 s on 16 vCPUs (Intel Xeon).", "r²SCAN single point in our DFT code (257 atoms): 1,329 s on 16 vCPUs (Intel Xeon)."]}